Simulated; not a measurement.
{"formula": "La3Ni2Sn2", "space_group": "Immm", "property": "electric field gradients and quadrupole couplings", "method": {"name": "r²SCAN", "program": "our DFT code", "known_error": "In our tests on 74 crystals, 83 quadrupole couplings of various elements lay typically 10% from the measured ones, and within 25% four times in five, though small ones can be far off."}, "notes": ["The gradients are for atoms at rest. Vzz is the tensor's principal value of largest size. A coupling is the size of eQVzz/h, for the isotope's tabulated quadrupole moment Q (Stone, IAEA, INDC(NDS)-0833, 2021). A site's number counts its element's sites in the structure's order.", "Spin–orbit coupling is left out, which can move the gradients at and beside Sn. In our tests it moved some heavy elements' by next to nothing, and Bi's in Bi₂Se₃ by over half.", "The gradient at Ni is less sure than the known error says. In our repeats of gradients over 0.3 × 10²¹ V/m² that passed our other checks, our DFT code's and VASP's sizes differed by over a quarter at 17 of 48 sites of Ni and 12 of 44 of Ir, against 4% of all others."], "caution": "Some of these results are doubtful; see the notes after them.", "values": {"sites": {"La1": {"Vzz_1e21_V_per_m2": 5.91, "asymmetry": 0.66, "Vzz_axis": "along b", "isotope": "139La", "quadrupole_coupling_size_MHz": 29.5, "highest_NQR_line_MHz": 6.02}, "La2": {"Vzz_1e21_V_per_m2": 9.55, "asymmetry": 0.16, "Vzz_axis": "along c", "isotope": "139La", "quadrupole_coupling_size_MHz": 47.6, "highest_NQR_line_MHz": 10.2}, "Ni": {"Vzz_1e21_V_per_m2": -4.33, "asymmetry": 0.32, "isotope": "61Ni", "quadrupole_coupling_size_MHz": 17.0, "highest_NQR_line_MHz": 8.63}, "Sn": {"Vzz_1e21_V_per_m2": -7.9, "asymmetry": 0.28}}}, "structure": {"cell": {"a": 4.517, "b": 4.571, "c": 18.201}, "sites": [["La", "2a", 0, 0, 0], ["La", "4j", 0.5, 0, 0.3284], ["Ni", "4i", 0, 0, 0.4355], ["Sn", "4j", 0.5, 0, 0.138]], "relaxed_in": "r²SCAN", "starting_structure": "a calculated one from the Alexandria database"}, "ground_state": {"method": "r²SCAN", "program": "our DFT code", "energy_above_hull_meV_per_atom": 91, "magnetic_order": "none"}, "notes_on_the_results": {"notes": ["At Ni and Sn, a coarser mesh of k-points may change the gradient by up to a quarter, or by 0.04 × 10²¹ V/m² where it is small."]}, "run_times": {"this_property": ["Our DFT code, r²SCAN single point with electric field gradients, 2 runs (7 atoms): 15 s (1,125 k-points) and 26 s (2,352 k-points) on 16 vCPUs (AMD EPYC)."]}}